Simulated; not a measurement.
{"formula": "HgAl2Se4", "space_group": "I-4", "property": "orbital make-up of the electronic states", "method": {"name": "r²SCAN, with Löwdin's projections of the states", "program": "our DFT code", "known_error": "In our tests on 61 crystals, our DFT code and VASP agreed within 0.05 eV on a centre and 1 point on a share nine times in ten, but another choice of orbitals often changes a share by 10 to 60% of itself, and typically moves a centre by 0.1 eV, or by 0.3 for an early metal's d and 0.7 for a metal's p."}, "notes": ["Our DFT code projects the states on free atoms' orbitals, made orthogonal by Löwdin's method, and our own script averages over energy, so counts and shares are approximate.", "A shell's centre is the mean energy of the middle 80% of its filled states, over all its element's atoms, and its marks are the means around their 10% and 90% points. Its count includes its share of the bonds, so a formally empty shell has one too.", "Energies are from the valence-band top, and states are counted down to −17 eV. A shell may have gaps between its marks, so its centre is a mean and needn't be a level. Weight in a distant band can pull a mark far out, and the centre too.", "The shares of the highest filled and the lowest empty state are means over any states that are degenerate with them. Those within 0.3 eV can differ, since a flatter band nearby can outweigh that state.", "These states are calculated without spin–orbit coupling, which would split Hg 5d and Se 4p.", "The remaining notes are on the crystal's structure and ground state.", "The gap in r²SCAN is typically 20 to 30% too narrow, by our tests.", "With spin–orbit coupling a gap in r²SCAN is usually too narrow, so it needn't be nearer the real one than the gap without."], "caution": "Some of these results are doubtful; see the notes after them.", "structure": {"cell": {"a": 5.811, "c": 10.819}, "sites": [["Hg", "2a", 0, 0, 0], ["Al", "2b", 0, 0, 0.5], ["Al", "2c", 0, 0.5, 0.25], ["Se", "8g", 0.2279, 0.2307, 0.6377]], "relaxed_in": "r²SCAN", "starting_structure": "a measured one from the Crystallography Open Database"}, "values": {"filled_shells": {"Hg 5d": {"electrons_per_atom": 10.0, "centre_eV": -6.02, "lower_mark_eV": -6.2, "upper_mark_eV": -4.8}, "Al 3p": {"electrons_per_atom": 1.7, "centre_eV": null, "lower_mark_eV": null, "upper_mark_eV": -1.2}, "Se 4p": {"electrons_per_atom": 4.7, "centre_eV": -1.94, "lower_mark_eV": -4.9, "upper_mark_eV": -0.3}}, "shares_within_0.3_eV_of_the_valence_band_top_percent": {"Se 4p": 91, "Hg 5d": 3, "Al 3p": 2, "the rest": 4}, "shares_within_0.3_eV_of_the_conduction_band_bottom_percent": {"Se 4p": 30, "Al 3p": 1, "the rest": 69}, "shares_of_the_highest_filled_state_percent": {"Se 4p": 92, "Hg 5d": 3, "Al 3p": 1, "the rest": 4}, "shares_of_the_lowest_empty_state_percent": {"Se 4p": 26, "the rest": 74}}, "ground_state": {"method": "r²SCAN", "program": "our DFT code", "energy_above_hull_meV_per_atom": 0, "magnetic_order": "none"}, "notes_on_the_results": {"notes": ["Part of Al 3p lies far down, among the s bands, which pull its lower mark down to −12.4 eV, and can pull its centre too, which comes out at −5.41 eV, so neither is given as a value.", "The rest of the states lies in shells that aren't named, such as most elements' outer s, or in no orbital, as between the atoms. At the conduction-band bottom it is so large that the named shells are a poor description. Most metals' empty p shells aren't projected on, so their neighbours' counts and shares take in part of that weight.", "The remaining notes are on the crystal's structure and ground state.", "Learned potentials relaxed some other structures of this formula and put them higher, and DFT didn't calculate them, so one may still be lower."]}, "run_times": {"this_property": ["Our DFT code, r²SCAN single point with density of states (7 atoms, 5×5×5 k-mesh, 11×11×11 k-mesh for the density of states): 17 s on 16 vCPUs (AMD EPYC)."]}}